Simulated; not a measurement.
{"formula": "Li6UO6", "space_group": "R-3m", "property": "band gap", "method": {"name": "HSE06, without phonons or spin–orbit coupling, but for the values that name the coupling", "program": "dft", "known_error": "In our three tests on gaps that end in an empty f level, HSE06 without spin–orbit coupling lay 0 to 1.1 eV above the measured optical gap."}, "notes": ["The change that spin–orbit coupling makes to the gap is from HSE06 made self-consistent with it.", "Coordinates of k are in the reciprocal axes of the conventional cell."], "structure": {"cell": {"a": 8.368, "c": 7.353}, "sites": [["Li", "18f", 0.3551, 0, 0], ["U", "3a", 0, 0, 0], ["O", "18h", 0.1241, 0.8759, 0.1456]], "relaxed_in": "r²SCAN", "starting_structure": "a calculated one from the Materials Project"}, "values": {"band_gap_eV": 4.06, "gap_type": "direct", "valence_top_at": "zone-boundary point k = (0, 1, 0.5)", "conduction_bottom_at": "zone-boundary point k = (0, 1, 0.5)", "least_direct_gap_eV": 4.06, "band_gap_with_spin_orbit_eV": 3.7, "least_direct_gap_with_spin_orbit_eV": 3.7}, "ground_state": {"method": "r²SCAN", "program": "dft", "energy_above_hull_meV_per_atom": 0, "band_gap_eV": 2.39, "band_gap_with_spin_orbit_eV": 2.03, "magnetic_order": "none"}, "notes_on_the_results": {"notes": ["The valence bands are as high at the zone-boundary point k = (0.5, 0.5, 0), to within 0.01 eV."]}, "run_times": {"this_property": ["HSE06 single point with band energies, 2 runs (13 atoms): 25 s (3×3×3 k-mesh, bands at 2 k-points) and 39 s (80 k-points, bands at 3 k-points) on 16 vCPUs (AMD EPYC).", "HSE06+SOC single point with band energies (13 atoms, 3×3×3 k-mesh, bands at 2 k-points): 71 s on 16 vCPUs (AMD EPYC).", "Together these used 36 vCPU-minutes."]}}